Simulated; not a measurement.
{"formula": "Pt12AlSn3", "space_group": "P4/mmm", "property": "plasma frequency and Fermi velocity", "method": {"name": "r²SCAN", "program": "The DFT code and BoltzTraP2 26.3.1", "known_error": "In our tests on 28 metals, its plasma frequencies missed the measured ones by 13% in the median and were mostly too high, most of all in the magnets Fe and FeSn, at 1.7 and 2.6 times the measured."}, "notes": ["BoltzTraP2 interpolated the bands from 546 irreducible k-points. The sums over the Fermi surface are at 300 K, without spin–orbit coupling. The plasma frequency is Drude's, unscreened. All electrons are taken to have one mean free path λ, which isn't calculated. Correlations that make electrons heavier are left out."], "structure": {"cell": {"a": 3.991, "c": 15.978}, "sites": [["Pt", "1a", 0, 0, 0], ["Pt", "1b", 0, 0, 0.5], ["Pt", "2g", 0, 0, 0.2461], ["Pt", "4i", 0, 0.5, 0.1172], ["Pt", "4i", 0, 0.5, 0.3728], ["Al", "1c", 0.5, 0.5, 0], ["Sn", "1d", 0.5, 0.5, 0.5], ["Sn", "2h", 0.5, 0.5, 0.2439]], "relaxed_in": "r²SCAN", "starting_structure": "a calculated one from the Alexandria database"}, "values": {"plasma_frequency_eV": 2.06, "rms_fermi_velocity_1e5_m_per_s": 2.77, "resistivity_times_mean_free_path_1e-16_ohm_m2": 35.0, "lowest_plasma_frequency_eV": 1.23, "highest_plasma_frequency_eV": 2.36, "resistivity_times_mean_free_path_along_best_axis_1e-16_ohm_m2": 26.8, "resistivity_times_mean_free_path_along_worst_axis_1e-16_ohm_m2": 90.3}, "ground_state": {"method": "r²SCAN", "program": "dft", "energy_above_hull_meV_per_atom": 0, "magnetic_order": "none"}, "notes_on_the_results": {"notes": ["The plasma frequency is 2.36 eV in the ab plane and 1.23 along c, with a root mean square of 2.06. On their own k-mesh, these sums have 0.33 states per eV and atom at the Fermi level.", "The resistivity times λ is 26.8 × 10⁻¹⁶ Ω m² in the ab plane and 90.3 along c, with a harmonic mean of 35.0.", "The remaining notes are on the crystal's structure and ground state.", "Spin–orbit coupling takes the ground state's density of states at the Fermi level from 0.34 to 0.42 per eV per atom."]}, "run_times": {"this_property": ["r²SCAN single point with band energies, 7 runs (16 atoms, 196 k-points): from 10 s (bands at 40 k-points) to 37 s (bands at 320 k-points) on 16 vCPUs (AMD EPYC), summing to 3.0 min.", "BoltzTraP2, band interpolation and Boltzmann transport, 4 runs (16 atoms, 9 bands): from 4 s (40 irreducible k-points) to 5 s (546 irreducible k-points) on 4 vCPUs (AMD EPYC), summing to 18 s.", "Together these used 49 vCPU-minutes."]}}